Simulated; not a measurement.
{"formula": "TaNbW14", "space_group": "Cmmm", "property": "relaxed structure and formation energy", "method": {"name": "r²SCAN", "program": "dft", "known_error": "On alloys and other crystals with few anions or none in our tests, it missed measured formation enthalpies by 0.05 eV per atom and volumes by 1.5% on average. Its competing phases and elements may have used any of our builds. Put on one zero, their energies agreed within 0.13 meV per atom in nine of ten, but about one magnetic run in fifty ended in another state."}, "notes": ["A learned potential took the relaxation's first steps, and DFT finished it. No distortion of lower symmetry was looked for, except any that an order of spins or orbitals brings, so the crystal may be unstable against one.", "The values with spin–orbit coupling rest on a further run, with no atom moved. All the others leave it out.", "The hull is built from a list of measured and predicted phases of these elements, in the same method. Most of those were relaxed by a learned potential and then loosely by DFT, which in a few left the potential's cell as it was.", "In our tests the cohesive energies of 22 transition metals missed by 0.4 eV per atom on average, and a compound carries its elements' errors in proportion.", "The states at the Fermi level are averaged over about 0.1 eV.", "A label such as W1 counts that element's sites, in the structure's order.", "The formation energy is relative to bcc Ta, bcc Nb and bcc W.", "Our list of phases has no other structure of this formula, so none was compared."], "values": {"formation_energy_eV_per_atom": -0.044, "energy_above_hull_meV_per_atom": 3, "cohesive_energy_eV_per_atom": 7.91, "band_gap_eV": 0.0, "states_at_fermi_level_per_eV_per_atom": 0.35, "unenhanced_sommerfeld_coefficient_mJ_per_K2_per_mol_of_atoms": 0.83, "density_g_per_cm3": 18.34, "volume_Å3_per_atom": 16.12, "magnetic_order": "none", "formation_energy_with_spin_orbit_eV_per_atom": -0.043, "band_gap_with_spin_orbit_eV": 0.0, "states_at_fermi_level_with_spin_orbit_per_eV_per_atom": 0.33, "dimensions_of_bonding": 3, "is_polar": false, "nearest_neighbours_Å": {"W–W": 2.73, "Nb–W": 2.76, "Ta–W": 2.76}, "neighbours": {"Ta": "12 W (4 at 2.76, 4 at 2.79 and 4 at 3.19 Å) and 2 Nb at 3.18 Å", "Nb": "12 W (4 at 2.76, 4 at 2.79 and 4 at 3.19 Å) and 2 Ta at 3.18 Å", "W1, W2 and W4": "14 W (8 at 2.73 to 2.76 and 6 at 3.16 to 3.18 Å)", "W3": "2 Ta at 2.76 Å, 2 Nb at 2.76 Å and 10 W (4 at 2.77, 2 at 3.18 and 4 at 3.21 Å)", "W5": "12 W (8 at 2.75 to 2.77 and 4 at 3.17 to 3.18 Å), 1 Ta at 3.19 Å and 1 Nb at 3.19 Å", "W6": "12 W (6 at 2.73 to 2.76 and 6 at 3.16 to 3.21 Å), 1 Nb at 2.79 Å and 1 Ta at 2.79 Å"}, "lowest_mixture_of_other_formulas": [{"formula": "NbW5", "space_group": "Cmmm", "share_of_atoms": 0.375, "formation_energy_eV_per_atom": -0.05, "structure_is_from": "Alexandria"}, {"formula": "TaW5", "space_group": "Cmmm", "share_of_atoms": 0.375, "formation_energy_eV_per_atom": -0.076, "structure_is_from": "Alexandria"}, {"formula": "W", "share_of_atoms": 0.25}], "energy_above_that_mixture_meV_per_atom": 3}, "structure": {"cell": {"a": 6.362, "b": 9.002, "c": 9.006}, "sites": [["Ta", "2a", 0, 0, 0], ["Nb", "2b", 0.5, 0, 0], ["W", "2c", 0.5, 0, 0.5], ["W", "2d", 0, 0, 0.5], ["W", "4e", 0.25, 0.25, 0], ["W", "4f", 0.25, 0.25, 0.5], ["W", "8n", 0, 0.2496, 0.2514], ["W", "8o", 0.2502, 0, 0.2542]], "relaxed_in": "r²SCAN", "before_relaxation": {"source": "a calculated one from the Alexandria database", "space_group": "Cmmm", "cell": {"a": 6.406, "b": 9.028, "c": 9.064}, "sites": [["Ta", "2a", 0, 0, 0], ["Nb", "2b", 0.5, 0, 0], ["W", "2c", 0.5, 0, 0.5], ["W", "2d", 0, 0, 0.5], ["W", "4e", 0.25, 0.25, 0], ["W", "4f", 0.25, 0.25, 0.5], ["W", "8n", 0, 0.2496, 0.2512], ["W", "8o", 0.2502, 0, 0.254]]}}, "notes_on_the_results": {"notes": ["The relaxed crystal is itself among the listed phases, one from Alexandria.", "No lower state came from starting with parallel spins."]}, "run_times": {"relaxation_and_ground_state": ["The learned potential PET-MAD, first guess at the structure, which DFT may not use (16 atoms): 12 s on 4 vCPUs (AMD EPYC).", "r²SCAN single point, 2 runs (16 atoms): 17 s (144 k-points, light settings) and 20 s (32 k-points, spin-polarised) on 4 vCPUs (AMD EPYC).", "r²SCAN single point, 3 runs (16 atoms): from 9 s to 28 s (both of those: 144 k-points, spin-polarised, light settings) on 16 vCPUs, summing to 64 s.", "r²SCAN relaxation, 2 runs (16 atoms): 16 s (144 k-points, 5 steps) and 33 s (864 k-points, 4 steps) on 16 vCPUs (AMD EPYC).", "r²SCAN single point with band energies (16 atoms, 180 k-points, bands at 154 k-points): 19 s on 16 vCPUs (AMD EPYC).", "r²SCAN single point with density of states (16 atoms, 108 k-points, 864-point k-mesh for the density of states): 16 s on 16 vCPUs (AMD EPYC).", "r²SCAN+SOC single point with density of states (16 atoms, 108 k-points, 864-point k-mesh for the density of states): 54 s on 16 vCPUs (AMD EPYC).", "Together these used 57 vCPU-minutes."]}}